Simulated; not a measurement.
{"formula": "SrMnSn", "space_group": "P4/nmm", "property": "orbital make-up of the electronic states", "method": {"name": "r²SCAN, with Löwdin's projections of the states", "program": "our DFT code", "known_error": "In our tests on 61 crystals, our DFT code and VASP agreed within 0.05 eV on a centre and 1 point on a share nine times in ten, but another choice of orbitals often changes a share by 10 to 60% of itself, and typically moves a centre by 0.1 eV, or by 0.3 for an early metal's d and 0.7 for a metal's p."}, "notes": ["Our DFT code projects the states on free atoms' orbitals, made orthogonal by Löwdin's method, and our own script averages over energy, so counts and shares are approximate.", "A shell's centre is the mean energy of the middle 80% of its filled states, over all its element's atoms, and its marks are the means around their 10% and 90% points. Its count includes its share of the bonds, so a formally empty shell has one too.", "Energies are from the valence-band top, and states are counted down to −12 eV, or −17 for Sn 5s and Sn 5p. A shell may have gaps between its marks, so its centre is a mean and needn't be a level. Weight in a distant band can pull a mark far out, and the centre too.", "The shares of the highest filled and the lowest empty state are means over any states that are degenerate with them. Those within 0.3 eV can differ, since a flatter band nearby can outweigh that state.", "The rest of the states lies in shells that aren't named, such as most elements' outer s, or in no orbital, as between the atoms. Most metals' empty p shells aren't projected on, so their neighbours' counts and shares take in part of that weight.", "The empty d shell of Sr is projected on for the shares, and not for the counts.", "The d shell of Sr is wide enough to take in part of the neighbours' states, so its weight in the filled states can be too high.", "These states are calculated without spin–orbit coupling, which would split Sn 5p, and could mix or swap the make-up of the band edges.", "The remaining notes are on the crystal's structure and ground state.", "The ground state's two gaps alone don't show whether spin–orbit coupling has inverted the bands.", "r²SCAN can choose the wrong magnetic order, or give one to a crystal that really has none."], "caution": "The crystal's structure or ground state is in some doubt; see the notes after the results.", "structure": {"origin_choice": 2, "cell": {"a": 4.675, "c": 7.704}, "sites": [["Sr", "2c", 0.25, 0.25, 0.3255], ["Mn", "2a", 0.75, 0.25, 0], ["Sn", "2c", 0.25, 0.25, 0.7891]], "relaxed_in": "r²SCAN", "starting_structure": "a measured one from the Crystallography Open Database"}, "values": {"filled_shells": {"Mn 3d": {"electrons_per_atom": 5.5, "centre_eV": -3.64, "lower_mark_eV": -4.2, "upper_mark_eV": -1.7}, "Sn 5s": {"electrons_per_atom": 1.6, "centre_eV": -7.44, "lower_mark_eV": -8.3, "upper_mark_eV": -4.3}, "Sn 5p": {"electrons_per_atom": 4.2, "centre_eV": -2.0, "lower_mark_eV": -4.0, "upper_mark_eV": -0.7}}, "shares_within_0.3_eV_of_the_valence_band_top_percent": {"Sn 5p": 47, "Mn 3d": 36, "Sr 4d": 13, "the rest": 4}, "shares_within_0.3_eV_of_the_conduction_band_bottom_percent": {"Sr 4d": 52, "Mn 3d": 25, "Sn 5p": 7, "the rest": 16}, "shares_of_the_highest_filled_state_percent": {"Sn 5p": 47, "Mn 3d": 44, "Sr 4d": 4, "the rest": 4}, "shares_of_the_lowest_empty_state_percent": {"Sr 4d": 61, "Mn 3d": 18, "Sn 5p": 3, "the rest": 17}}, "ground_state": {"method": "r²SCAN", "program": "our DFT code", "energy_above_hull_meV_per_atom": 0, "magnetic_order": "antiferromagnetic"}, "notes_on_the_results": {"notes": ["The remaining notes are on the crystal's structure and ground state.", "Calculated moments can open a gap as narrow as this crystal's in one that is really a metal, as r²SCAN's do in TaSe₂, though a real gap may also be wider."]}, "run_times": {"this_property": ["Our DFT code, r²SCAN single point with density of states, 2 runs (12 atoms, 108 k-points, 576-point k-mesh for the density of states, spin-polarised): 25 to 26 s each on 16 vCPUs (AMD EPYC).", "Of these, the runs added for the analysis of the shells (methods run: r²SCAN) used 6.9 vCPU-minutes.", "Of these, the runs added for the analysis of the band edges (methods run: r²SCAN) used 6.7 vCPU-minutes.", "A calculation may also rest on runs that weren't added for it."]}}